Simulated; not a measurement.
{"formula": "RuPt", "space_group": "Pmmn", "property": "relaxed structure and formation energy", "method": {"name": "r²SCAN", "program": "dft", "known_error": "On alloys and other crystals with few anions or none in our tests, it missed measured formation enthalpies by 0.05 eV per atom and volumes by 1.5% on average. Its competing phases and elements may have used any of our builds. Put on one zero, their energies agreed within 0.13 meV per atom in nine of ten, but about one magnetic run in fifty ended in another state."}, "notes": ["A learned potential took the relaxation's first steps, and DFT finished it. No distortion of lower symmetry was looked for, except any that an order of spins or orbitals brings, so the crystal may be unstable against one.", "The values with spin–orbit coupling rest on a further run, with no atom moved. All the others leave it out.", "The hull is built from a list of measured and predicted phases of these elements, in the same method. Most of those were relaxed by a learned potential and then loosely by DFT, which in a few left the potential's cell as it was.", "In our tests the cohesive energies of 22 transition metals missed by 0.4 eV per atom on average, and a compound carries its elements' errors in proportion.", "The states at the Fermi level are averaged over about 0.1 eV.", "The formation energy is relative to hcp Ru and fcc Pt."], "values": {"formation_energy_eV_per_atom": -0.004, "energy_above_hull_meV_per_atom": 34, "cohesive_energy_eV_per_atom": 5.99, "band_gap_eV": 0.0, "states_at_fermi_level_per_eV_per_atom": 0.86, "unenhanced_sommerfeld_coefficient_mJ_per_K2_per_mol_of_atoms": 2.04, "density_g_per_cm3": 17.1, "volume_Å3_per_atom": 14.38, "magnetic_order": "none", "formation_energy_with_spin_orbit_eV_per_atom": 0.001, "band_gap_with_spin_orbit_eV": 0.0, "states_at_fermi_level_with_spin_orbit_per_eV_per_atom": 0.94, "dimensions_of_bonding": 3, "is_polar": false, "nearest_neighbours_Å": {"Ru–Pt": 2.65}, "neighbours": {"Ru": "6 Pt (1 at 2.65, 4 at 2.74 and 1 at 2.87 Å) and 6 Ru (4 at 2.65 and 2 at 2.72 Å) [cuboctahedron]", "Pt": "6 Ru (1 at 2.65, 4 at 2.74 and 1 at 2.87 Å) and 6 Pt (2 at 2.72 and 4 at 2.76 Å) [cuboctahedron]"}, "lowest_mixture_of_other_formulas": [{"formula": "Ru4Pt3", "space_group": "I4/mmm", "share_of_atoms": 0.778, "formation_energy_eV_per_atom": -0.031, "structure_is_from": "Alexandria"}, {"formula": "RuPt3", "space_group": "P4/nmm", "share_of_atoms": 0.222, "formation_energy_eV_per_atom": -0.016, "structure_is_from": "Alexandria"}], "energy_above_that_mixture_meV_per_atom": 24}, "structure": {"origin_choice": 2, "cell": {"a": 2.722, "b": 3.83, "c": 5.517}, "sites": [["Ru", "2a", 0.25, 0.25, 0.1114], ["Pt", "2a", 0.25, 0.25, 0.6312]], "relaxed_in": "r²SCAN", "before_relaxation": {"source": "a calculated one from the Alexandria database", "space_group": "Pmmn", "origin_choice": 2, "cell": {"a": 2.746, "b": 3.86, "c": 5.575}, "sites": [["Ru", "2a", 0.25, 0.25, 0.1115], ["Pt", "2a", 0.25, 0.25, 0.6317]]}}, "notes_on_the_results": {"notes": ["The crystal lies 34 meV per atom above another structure of this formula, one from Alexandria in space group P4/nmm. That structure has a formation energy of −0.037 eV per atom and 14.4 Å³ per atom, and is listed with 4 atoms in its primitive cell. On its own mesh of k-points, that structure's gap is zero in r²SCAN.", "No lower state came from starting with parallel or opposed spins."]}, "run_times": {"relaxation_and_ground_state": ["The learned potential PET-MAD, first guess at the structure, which DFT may not use (4 atoms): 9 s on 4 vCPUs (AMD EPYC).", "r²SCAN single point, 17 runs: from 6 s (4 atoms, 144 k-points, spin-polarised) to 37 s (8 atoms, 300 k-points, spin-polarised, light settings) on 4 vCPUs (Intel Xeon), summing to 5.9 min.", "r²SCAN relaxation (4 atoms, 630 k-points, 6 steps): 15 s on 4 vCPUs (Intel Xeon).", "r²SCAN relaxation (4 atoms, 3,456 k-points, 5 steps): 20 s on 16 vCPUs (Intel Xeon).", "r²SCAN single point with band energies (4 atoms, 700 k-points, bands at 590 k-points): 37 s on 4 vCPUs (Intel Xeon).", "r²SCAN single point with density of states (4 atoms, 2,592 k-points): 40 s on 4 vCPUs (Intel Xeon).", "r²SCAN+SOC single point with density of states (4 atoms, 2,592 k-points): 38 s on 16 vCPUs (Intel Xeon).", "Together these used 46 vCPU-minutes."]}}